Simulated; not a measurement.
{"formula": "Cs8Bi2S", "space_group": "Immm", "property": "relaxed structure and formation energy", "method": {"name": "r²SCAN+rVV10", "program": "dft"}, "notes": ["The values with spin–orbit coupling rest on a further run, with no atom moved. All the others leave it out.", "The hull is built from a list of measured and predicted phases of these elements, in the same method. Most of those were relaxed by a learned potential and then loosely by DFT, which in a few left the potential's cell as it was.", "Without spin–orbit coupling, which lowers free atoms of Tl, Pb, Bi and Po, the cohesive energy is too high.", "A label such as Cs1 counts that element's sites, in the structure's order.", "The formation energy is relative to bcc Cs, rhombohedral Bi and orthorhombic S₈.", "Its two gaps alone don't show whether spin–orbit coupling has inverted the bands.", "Without spin–orbit coupling, the gap in r²SCAN+rVV10 of a compound of Pb, Bi or Po can be far wider than the real one, as it is in PbTe and Bi₂Te₃.", "With spin–orbit coupling a gap in r²SCAN+rVV10 is usually too narrow, unless the bands are inverted, so it needn't be nearer the real one than the gap without."], "caution": "Some of these results are doubtful; see the notes after them.", "values": {"formation_energy_eV_per_atom": -0.718, "energy_above_hull_meV_per_atom": 22, "cohesive_energy_eV_per_atom": 2.03, "band_gap_eV": 0.6, "gap_is_direct": false, "least_direct_gap_eV": 0.8, "density_g_per_cm3": 4.73, "volume_Å3_per_atom": 48.26, "magnetic_order": "none", "formation_energy_with_spin_orbit_eV_per_atom": -0.713, "band_gap_with_spin_orbit_eV": 0.39, "least_direct_gap_with_spin_orbit_eV": 0.55, "dimensions_of_bonding": 3, "is_polar": false, "nearest_neighbours_Å": {"Cs–S": 3.41, "Cs–Cs": 3.83, "Cs–Bi": 3.93}, "neighbours": {"Cs1": "2 S at 3.82 Å, 2 Bi at 4.05 Å and 8 Cs at 4.16 to 4.40 Å", "Cs2": "8 Cs (2 at 3.83, 4 at 4.01 and 2 at 4.38 Å) and 4 Bi (2 at 4.02 and 2 at 4.31 Å)", "Cs3": "1 S at 3.41 Å, 7 Cs at 3.83 to 4.33 Å and 3 Bi (2 at 3.93 and 1 at 4.19 Å)", "Bi": "12 Cs at 3.93 to 4.31 Å [anticuboctahedron]", "S": "8 Cs (4 at 3.41 and 4 at 3.82 Å) [SCs₈ cube]"}, "lowest_mixture_of_other_formulas": [{"formula": "Cs3Bi", "space_group": "Fm-3m", "share_of_atoms": 0.727, "formation_energy_eV_per_atom": -0.538, "structure_is_from": "the Materials Project"}, {"formula": "Cs2S", "space_group": "Pnma", "share_of_atoms": 0.273, "formation_energy_eV_per_atom": -1.279, "structure_is_from": "the Materials Project"}], "energy_above_that_mixture_meV_per_atom": 22}, "structure": {"cell": {"a": 6.398, "b": 8.566, "c": 19.373}, "sites": [["Cs", "4g", 0, 0.2429, 0], ["Cs", "4i", 0, 0, 0.1989], ["Cs", "8l", 0, 0.2525, 0.362], ["Bi", "4j", 0.5, 0, 0.3244], ["S", "2b", 0, 0.5, 0.5]], "relaxed_in": "r²SCAN+rVV10", "before_relaxation": {"source": "a calculated one from the Alexandria database", "space_group": "C2/m", "cell": {"a": 22.509, "b": 6.504, "c": 8.797, "beta": 110.8}, "sites": [["Cs", "4i", 0.1021, 0, 0.4005], ["Cs", "4i", 0.1511, 0, 0.9406], ["Cs", "4i", 0.2837, 0, 0.7221], ["Cs", "4i", 0.4869, 0, 0.2171], ["Bi", "4i", 0.3325, 0, 0.3272], ["S", "2a", 0, 0, 0]]}}, "notes_on_the_results": {"notes": ["DFT reaches this structure both by itself and after a learned potential has taken the relaxation's first steps. No distortion of lower symmetry was looked for, except any that an order of spins or orbitals brings, so the crystal may be unstable against one.", "With a gap as narrow as this crystal's, r²SCAN+rVV10 can put the wrong valley lowest, as it does in Ge.", "The crystal's relaxation began in space group C2/m with 11 atoms in the primitive cell, and ended within 0.03 Å of the higher symmetry of space group Immm.", "No other structure of this formula was found to lie lower.", "No moments survive from a start with parallel spins.", "The band gap is indirect, from a point near k = (0.4, 0, 1) to Γ. The least direct gap lies at Γ. Here k is in the reciprocal axes of the conventional cell."], "on_the_method": {"known_error": "On compounds with a large volume per atom in our tests, it missed measured formation enthalpies by 0.06 eV per atom and volumes by 1.7% on average. Its competing phases and elements may have used any of our builds. Put on one zero, their energies agreed within 0.13 meV per atom in nine of ten, but about one magnetic run in fifty ended in another state."}}, "run_times": {"relaxation_and_ground_state": ["The learned potential PET-MAD, first guess at the structure, which DFT may not use (11 atoms): 13 s on 4 vCPUs (AMD EPYC).", "r²SCAN+rVV10 single point, 3 runs (11 atoms): from 22 s (24 k-points) to 33 s (20 k-points, spin-polarised) on 4 vCPUs (Intel Xeon), summing to 86 s.", "r²SCAN+rVV10 relaxation, 5 runs (11 atoms): from 7 s (24 k-points, 2 steps) to 16 s (20 k-points, 7 steps) on 16 vCPUs (Intel Xeon), summing to 67 s.", "r²SCAN+rVV10 single point with band energies, 2 runs (11 atoms, 48 k-points): 16 s (bands at 34 k-points) and 25 s (bands at 105 k-points) on 16 vCPUs (Intel Xeon).", "r²SCAN+rVV10+SOC single point with band energies, 2 runs (11 atoms, 24 k-points): 30 s (bands at 13 k-points) and 32 s (with a search for the band edges over many further k-points) on 16 vCPUs (Intel Xeon).", "Together these used 52 vCPU-minutes."]}}